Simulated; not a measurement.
{"material": "amorphous SiO₂/largely crystalline HfO₂ with an oxide layer of 50% Ti and 50% U", "family": "dipole layers between amorphous silica and largely crystalline hafnia", "design": {"dopant": "U", "codopant": "Ti", "share": 50}, "added_cations_1e14_per_cm2": {"Ti": 3.63, "U": 3.63}, "method": "Learned potentials made this structure. NEP89 quenched the two films, and PET-MAD relaxed them, and then, with every mass set to 25 u, melted the middle of the stack at 5000 K, held it at 3200 K for 4.5 ps, cooled it to 1400 K in 9 ps and then to 100 K, and relaxed it. r²SCAN at 500 eV (PAW, Γ point, dipole correction) then relaxed it for up to 12 steps, towards 0.12 eV/Å. Atoms tagged 0 stayed where the potentials put them, and those tagged 2 moved as one body. The undoped stacks' and crystalline oxides' values were calculated beforehand in the DFT code, with the same PAW files. A threshold shift is the vacuum step of a blank, which is the same stack with a layer of HfO₂, less this stack's.", "check_against_measurements": "This method missed its check: for six elements, differences between mean shifts were 0.32 V off, where 0.25 was allowed and predicting no change gives 0.44. That supports a large change's direction, and not its size. The other quantities are unchecked. Measured with Ti alone, in other stacks: about +0.25 V for 1 nm of its oxide (Maeng et al., Applied Physics Letters 96, 082905, 2010). No measured shift was compared for U.", "limits": "There is no silicon channel, gate metal or fixed charge, and the layer was put at the interface by hand. The potentials have no explicit long-range electrostatics. PET-MAD's energies favour large dipoles more than r²SCAN's do, so it probably exaggerates differences between layers. The slab's free faces can set its gap. The melt's height is fixed by an assumed volume for each oxide, which the added thickness mostly repeats.", "note": "This is one small glass. Its step scatters from glass to glass by 0.6 to 1.2 V, depending on the layer, so only the mean of many is a prediction. A state's shares are as the DFT code divides it among the atoms, and another division would give other shares.", "zero_of_the_shifts": "The blank only adds HfO₂ to HfO₂, which should shift nothing, yet its vacuum step lies 0.26 ± 0.05 V from that of the stack with no layer, for an unknown cause. So the zero of these shifts is unsure by about that much, and those from the blank were mostly more negative than the measured ones. This layer's mean shift is negative from the blank and positive from the stack with no layer, so the calculation doesn't show which way it moves a threshold.", "threshold_shift_of_all_cells_V": {"mean": -0.193, "standard_error": 0.068, "cells": 116, "mean_from_the_stack_with_no_layer": 0.072}, "r2SCAN": {"vacuum_step_hafnia_less_silica_eV": -1.46, "slab_gap_eV": 1.86, "highest_filled_state_shares": {"Si": 0.0, "O": 0.95, "Hf": 0.05, "U": 0.0, "Ti": 0.0}, "lowest_empty_state_shares": {"Si": 0.0, "O": 0.12, "Hf": 0.01, "U": 0.86, "Ti": 0.01}, "threshold_shift_V": 0.087, "largest_force_left_eV_per_angstrom": 0.092, "dopants": {"Ti": {"effective_coordination_number": 4.38, "oxygen_bond_angstrom": 1.856, "share_of_its_oxygens_on_Si": 0.19, "share_of_its_oxygens_on_Hf": 0.56}, "U": {"effective_coordination_number": 4.65, "oxygen_bond_angstrom": 2.029, "share_of_its_oxygens_on_Si": 0.21, "share_of_its_oxygens_on_Hf": 0.42}}, "Si_O_Si_bridges": 42, "oxygens_on_one_Si": 12, "O_O_bonds": 0}, "structure_from_the_learned_potentials": {"cell_angstrom": [10.5, 10.5, 30.0], "elements": "Si Si Si O Si O Si O O O O Si Si Si Si O O Si O Si Si O O Si O Si O O Si O O Si O Si O Si Si O Si Si Si O O O O O O O O Si O O O O Si O O O O O O O O O O O O O O O O O O Hf Hf O O O O O O O O O Hf O O O O O O O O Hf O O O Hf O Hf O O Hf O Hf Hf Hf O O O Hf O O Hf Hf O O Hf O O Hf Hf O O O Hf Hf O O Hf Hf O Hf O O O O Hf Hf O O Hf O O U Ti O O O O O Ti O O O U O O O O O U U Ti O O O O Ti O O O", "tags": "1011110001110111010111011010011010000100011100000101010010010000010101112111121121112221222121112212112211222222221122221121211112112121121212211111111111111111111111111111", "positions_angstrom": [[3.851, 5.812, 11.286], [4.583, 10.281, 6.326], [6.351, 7.16, 11.377], [0.446, 0.385, 11.214], [9.444, 10.278, 11.087], [8.106, 3.932, 10.33], [7.96, 3.932, 8.712], [3.571, 0.845, 5.568], [2.392, 4.998, 7.83], [1.624, 3.688, 13.773], [6.009, 7.092, 9.8], [7.759, 9.098, 13.191], [2.43, 1.911, 6.085], [1.786, 10.181, 10.601], [4.536, 2.995, 10.675], [2.858, 0.69, 9.94], [4.439, 0.126, 7.929], [2.807, 2.778, 13.06], [9.932, 1.533, 7.584], [7.953, 4.586, 11.812], [5.877, 2.666, 13.064], [4.938, 6.766, 12.032], [4.771, 2.489, 9.107], [4.488, 7.208, 17.247], [4.792, 4.578, 10.717], [3.667, 1.329, 8.731], [3.14, 6.388, 9.947], [2.744, 3.464, 5.657], [8.448, 7.494, 6.883], [7.079, 9.476, 14.647], [4.163, 7.351, 15.691], [3.612, 7.319, 6.613], [2.894, 5.41, 12.508], [7.721, 10.218, 6.145], [0.664, 5.128, 5.964], [2.115, 6.365, 8.662], [6.062, 6.389, 8.352], [6.609, 1.714, 14.12], [2.249, 4.91, 6.205], [8.604, 1.15, 8.438], [9.87, 1.815, 5.981], [3.064, 2.838, 11.436], [1.196, 9.163, 9.443], [9.508, 8.701, 10.578], [9.361, 3.34, 5.643], [0.924, 1.578, 5.516], [7.606, 2.42, 8.253], [9.434, 7.773, 8.161], [8.337, 8.736, 5.843], [10.449, 8.073, 9.388], [4.711, 6.505, 7.491], [5.603, 2.127, 11.546], [7.852, 10.403, 7.757], [8.566, 10.318, 12.449], [9.651, 4.77, 6.387], [9.295, 4.494, 7.959], [0.686, 6.613, 9.413], [6.132, 10.405, 5.799], [3.072, 6.178, 5.557], [6.833, 3.952, 12.814], [4.128, 8.732, 6.027], [7.008, 7.414, 7.577], [8.808, 6.131, 6.053], [6.715, 4.896, 8.341], [2.352, 7.602, 7.623], [0.582, 7.606, 18.327], [8.712, 0.802, 5.401], [2.611, 9.608, 11.855], [2.51, 1.845, 7.712], [8.786, 0.76, 9.977], [6.735, 8.578, 12.045], [9.397, 4.396, 12.519], [8.752, 1.695, 24.525], [8.727, 7.199, 20.431], [3.245, 10.412, 20.451], [1.908, 5.793, 16.398], [2.216, 8.694, 20.449], [8.721, 3.446, 22.571], [9.313, 2.486, 18.658], [4.436, 3.373, 18.893], [1.067, 8.681, 24.599], [5.86, 8.083, 17.422], [7.008, 4.364, 17.571], [4.577, 1.733, 20.788], [4.876, 5.183, 23.055], [8.755, 8.687, 24.535], [8.719, 10.434, 22.579], [2.95, 7.825, 13.459], [5.996, 3.437, 22.759], [3.506, 1.688, 24.537], [8.724, 6.945, 22.57], [8.162, 8.323, 18.686], [0.751, 6.94, 22.77], [3.086, 3.419, 20.507], [4.578, 4.944, 20.954], [9.949, 5.273, 20.901], [3.507, 8.678, 24.525], [7.465, 6.936, 24.151], [4.687, 8.866, 20.965], [10.132, 5.191, 23.056], [7.619, 5.515, 20.08], [6.959, 10.458, 17.081], [7.46, 3.441, 24.151], [3.472, 6.917, 22.577], [6.108, 8.909, 19.418], [8.848, 10.251, 20.436], [10.132, 8.686, 23.068], [3.466, 10.44, 22.58], [3.467, 3.428, 22.571], [3.505, 5.174, 24.531], [10.132, 1.689, 23.063], [1.065, 1.689, 24.594], [1.062, 5.189, 24.589], [7.463, 10.438, 24.159], [3.425, 7.157, 20.33], [0.494, 9.4, 13.581], [0.744, 3.439, 22.773], [2.216, 10.435, 24.169], [6.316, 8.684, 24.583], [0.745, 10.436, 22.785], [5.839, 4.98, 19.294], [1.269, 4.991, 18.114], [6.311, 5.188, 24.581], [7.411, 8.588, 20.982], [8.752, 5.195, 24.522], [5.706, 1.608, 18.956], [5.896, 0.535, 15.507], [5.406, 6.95, 19.641], [9.841, 1.562, 20.932], [2.215, 6.931, 24.162], [7.779, 8.614, 16.666], [10.012, 8.644, 20.968], [4.875, 1.688, 23.061], [4.658, 5.586, 17.607], [6.313, 1.694, 24.584], [7.081, 0.346, 19.759], [4.685, 10.374, 18.922], [4.883, 8.682, 23.059], [4.102, 3.724, 16.786], [5.991, 10.438, 22.775], [9.734, 5.1, 18.143], [2.216, 3.435, 24.16], [5.997, 6.933, 22.76], [4.022, 4.774, 15.11], [1.145, 9.157, 17.516], [10.333, 8.036, 14.603], [10.157, 10.462, 18.886], [1.65, 10.488, 16.335], [1.587, 8.165, 15.51], [0.412, 6.251, 14.131], [8.785, 7.933, 13.646], [10.445, 4.49, 13.962], [3.334, 7.812, 18.228], [8.078, 6.647, 16.213], [5.167, 1.97, 16.846], [2.758, 6.236, 14.58], [9.414, 4.14, 15.396], [7.576, 6.142, 11.654], [4.226, 10.218, 14.748], [2.08, 0.413, 18.795], [2.404, 5.453, 19.726], [8.93, 3.715, 20.016], [2.43, 9.809, 13.967], [8.461, 5.008, 16.749], [2.026, 1.603, 20.908], [9.714, 8.914, 16.16], [1.077, 3.365, 19.51], [6.927, 3.093, 19.878], [0.739, 1.483, 19.49], [2.264, 1.31, 13.537], [4.347, 2.86, 13.667], [2.268, 3.452, 17.244]]}, "structure_after_r2SCAN": {"cell_angstrom": [10.5, 10.5, 30.0], "elements": "Si Si Si O Si O Si O O O O Si Si Si Si O O Si O Si Si O O Si O Si O O Si O O Si O Si O Si Si O Si Si Si O O O O O O O O Si O O O O Si O O O O O O O O O O O O O O O O O O Hf Hf O O O O O O O O O Hf O O O O O O O O Hf O O O Hf O Hf O O Hf O Hf Hf Hf O O O Hf O O Hf Hf O O Hf O O Hf Hf O O O Hf Hf O O Hf Hf O Hf O O O O Hf Hf O O Hf O O U Ti O O O O O Ti O O O U O O O O O U U Ti O O O O Ti O O O", "tags": "1011110001110111010111011010011010000100011100000101010010010000010101112111121121112221222121112212112211222222221122221121211112112121121212211111111111111111111111111111", "positions_angstrom": [[3.928, 5.792, 11.232], [4.583, 10.281, 6.326], [6.458, 7.083, 11.37], [0.51, 0.362, 11.198], [9.51, 10.265, 11.06], [8.143, 3.876, 10.319], [7.96, 3.932, 8.712], [3.571, 0.845, 5.568], [2.392, 4.998, 7.83], [1.869, 3.542, 13.786], [6.063, 7.078, 9.808], [7.964, 8.966, 13.139], [2.43, 1.911, 6.085], [1.815, 10.142, 10.541], [4.648, 2.981, 10.658], [2.881, 0.692, 9.953], [4.439, 0.126, 7.929], [3.018, 2.634, 13.059], [9.932, 1.533, 7.584], [8.085, 4.522, 11.798], [6.074, 2.549, 13.011], [5.057, 6.659, 12.025], [4.771, 2.489, 9.107], [4.893, 7.086, 17.156], [4.872, 4.565, 10.672], [3.667, 1.329, 8.731], [3.177, 6.384, 9.926], [2.744, 3.464, 5.657], [8.448, 7.494, 6.883], [7.336, 9.3, 14.623], [4.502, 7.264, 15.62], [3.612, 7.319, 6.613], [2.951, 5.416, 12.452], [7.721, 10.218, 6.145], [0.664, 5.128, 5.964], [2.115, 6.365, 8.662], [6.062, 6.389, 8.352], [6.819, 1.515, 13.977], [2.249, 4.91, 6.205], [8.604, 1.15, 8.438], [9.87, 1.815, 5.981], [3.217, 2.804, 11.454], [1.187, 9.19, 9.352], [9.553, 8.687, 10.571], [9.361, 3.34, 5.643], [0.924, 1.578, 5.516], [7.606, 2.42, 8.253], [9.434, 7.773, 8.161], [8.337, 8.736, 5.843], [10.466, 8.076, 9.358], [4.711, 6.505, 7.491], [5.756, 2.111, 11.476], [7.852, 10.403, 7.757], [8.692, 10.257, 12.458], [9.651, 4.77, 6.387], [9.295, 4.494, 7.959], [0.703, 6.62, 9.429], [6.132, 10.405, 5.799], [3.072, 6.178, 5.557], [7.011, 3.863, 12.84], [4.128, 8.732, 6.027], [7.008, 7.414, 7.577], [8.808, 6.131, 6.053], [6.715, 4.896, 8.341], [2.352, 7.602, 7.623], [0.953, 7.444, 18.263], [8.712, 0.802, 5.401], [2.646, 9.441, 11.726], [2.51, 1.845, 7.712], [8.818, 0.749, 9.976], [6.864, 8.487, 12.055], [9.576, 4.34, 12.413], [9.299, 1.55, 24.38], [9.268, 7.065, 20.284], [3.765, 10.255, 20.321], [2.198, 5.706, 16.29], [2.72, 8.55, 20.399], [9.268, 3.301, 22.426], [9.624, 2.309, 18.52], [4.948, 3.234, 18.733], [1.614, 8.536, 24.454], [6.266, 7.949, 17.31], [7.395, 4.18, 17.369], [5.101, 1.603, 20.635], [5.423, 5.039, 22.91], [9.302, 8.543, 24.39], [9.266, 10.29, 22.434], [3.442, 7.846, 13.412], [6.543, 3.292, 22.614], [4.053, 1.543, 24.392], [9.272, 6.801, 22.425], [8.612, 8.211, 18.553], [1.298, 6.795, 22.625], [3.644, 3.269, 20.368], [5.113, 4.777, 20.808], [10.448, 5.133, 20.745], [4.054, 8.534, 24.38], [8.012, 6.792, 24.006], [5.2, 8.728, 20.83], [10.679, 5.047, 22.912], [8.165, 5.409, 19.77], [7.315, 10.344, 17.018], [8.007, 3.296, 24.006], [4.02, 6.772, 22.432], [6.604, 8.779, 19.306], [9.332, 10.116, 20.319], [10.679, 8.542, 22.923], [4.013, 10.296, 22.436], [4.014, 3.283, 22.426], [4.052, 5.03, 24.386], [10.679, 1.544, 22.918], [1.612, 1.545, 24.449], [1.609, 5.044, 24.444], [8.01, 10.294, 24.014], [3.907, 7.008, 20.233], [0.706, 9.27, 13.516], [1.291, 3.294, 22.628], [2.764, 10.29, 24.024], [6.863, 8.54, 24.438], [1.292, 10.292, 22.64], [6.325, 4.864, 19.138], [1.733, 4.861, 18.035], [6.858, 5.043, 24.436], [7.933, 8.441, 20.856], [9.299, 5.051, 24.377], [6.229, 1.451, 18.778], [6.171, 0.364, 15.418], [5.875, 6.812, 19.519], [10.374, 1.42, 20.777], [2.762, 6.786, 24.017], [8.148, 8.498, 16.568], [10.526, 8.522, 20.813], [5.422, 1.544, 22.916], [5.108, 5.47, 17.472], [6.86, 1.549, 24.439], [7.567, 0.214, 19.662], [5.174, 10.243, 18.788], [5.43, 8.538, 22.914], [4.6, 3.626, 16.623], [6.538, 10.293, 22.63], [10.199, 4.856, 17.983], [2.763, 3.29, 24.015], [6.544, 6.788, 22.616], [4.368, 4.744, 14.968], [1.513, 9.013, 17.445], [10.567, 7.88, 14.505], [10.641, 10.317, 18.733], [1.878, 10.348, 16.245], [1.91, 8.037, 15.339], [0.679, 6.116, 14.068], [9.019, 7.808, 13.544], [10.7, 4.371, 13.811], [3.73, 7.647, 18.144], [8.541, 6.523, 16.11], [5.588, 1.842, 16.709], [3.07, 6.192, 14.513], [9.707, 3.955, 15.236], [7.683, 6.072, 11.646], [4.443, 10.155, 14.718], [2.569, 0.192, 18.652], [2.896, 5.28, 19.645], [9.412, 3.564, 19.862], [2.67, 9.665, 13.852], [8.873, 4.858, 16.618], [2.555, 1.456, 20.746], [10.088, 8.785, 16.081], [1.515, 3.179, 19.32], [7.412, 2.992, 19.783], [1.265, 1.32, 19.372], [2.476, 1.144, 13.404], [4.556, 2.701, 13.674], [2.785, 3.395, 17.121]]}, "run_times": ["melt and quench of 2 cells with the learned potential PET-MAD, 64 runs (172 atoms): 2,239 to 7,518 s each on 4 vCPUs (AMD EPYC, Intel Xeon).", "r²SCAN relaxation, 127 runs (172 atoms): 419 to 7,161 s each on 16 vCPUs (AMD EPYC, Intel Xeon).", "HSE06 single point, 3 runs (172 atoms): 728 to 854 s each on 16 vCPUs (AMD EPYC)."]}